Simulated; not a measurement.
{"formula": "W2C", "space_group": "P-31m", "property": "electron–phonon coupling and superconductivity", "method": {"name": "Harmonic phonons and their coupling to the electrons by linear response in r²SCAN, without spin–orbit coupling, and then the isotropic Eliashberg equations, with an assumed μ* of 0.13, the conventional value (arXiv:cond-mat/9604124), which we take at the phonons' root mean square energy", "program": "dft", "known_error": "In our tests on 39 superconductors it gave 0.3 to 5.5 times the measured transition temperature, and typically 1.3 times, on 20 its λ was typically 1.5 times the value inferred from experiment, and a few metals that hardly superconduct, or don't, got transitions of up to 12 K."}, "notes": ["The mesh of phonons stands for a supercell 11 Å wide. The electrons' smearing of 0.4 eV, with which the phonons were calculated, can hide a weak charge-density wave. For the sums over the Fermi surface, the phonons and their coupling were interpolated onto a much denser mesh.", "Spin–orbit coupling is left out, which may matter with W.", "Our own script gets the gap at 0 K, which is Δ and not 2Δ, from the isotropic transition by Mitrović's fit, the coherence length from that gap, and the penetration depth from λ and the plasma energy, as means over directions for a crystal without defects."], "caution": "The crystal's structure or ground state is in some doubt; see the notes after the results.", "values": {"electron_phonon_coupling_lambda": 1.11, "lambda_by_the_element_that_moves": {"W": 0.98, "C": 0.13}, "three_lowest_branches_share_of_lambda_percent": 30, "most_strongly_coupled_share_of_the_zone_that_gives_half_of_lambda_percent": 46, "superconducting_temperature_K": 13, "superconducting_temperature_at_other_mu_star_K": {"0.10": 15, "0.16": 11}, "superconducting_temperature_anisotropic_K": 13, "superconducting_temperature_by_mcmillans_formula_K": 14, "superconducting_temperature_by_allen_and_dynes_formula_K": 15, "superconducting_gap_meV": 2.2, "gap_spread_percent": 29, "london_penetration_depth_nm": 57, "coherence_length_nm": 22, "sommerfeld_coefficient_with_phonon_enhancement_mJ_per_K2_per_mol_of_formula_units": 8.1, "states_of_both_spins_at_fermi_level_per_eV_per_atom": 0.54, "plasma_energy_eV": 5.1, "root_mean_square_fermi_speed_1e6_m_per_s": 0.48, "coupling_weighted_logarithmic_mean_phonon_energy_meV": 16, "coupling_weighted_root_mean_square_phonon_energy_meV": 30, "lambda_times_mean_square_phonon_energy_meV2": 1000, "phonon_energy_below_which_half_of_lambda_lies_meV": 14, "highest_phonon_energy_meV": 92}, "measured": ["Measured on W2C (cubic): superconducting temperature 5.2 K.", "Measured on W2C (hexagonal): superconducting temperature 2.74 K."], "structure": {"cell": {"a": 5.226, "c": 4.744}, "sites": [["W", "6k", 0.3321, 0, 0.2476], ["C", "1a", 0, 0, 0], ["C", "2d", "1/3", "2/3", 0.5]], "relaxed_in": "r²SCAN", "starting_structure": "a calculated one from the Open Quantum Materials Database"}, "ground_state": {"method": "r²SCAN", "program": "dft", "energy_above_hull_meV_per_atom": 127, "magnetic_order": "none"}, "notes_on_the_results": {"notes": ["The anisotropic transition temperature is from equations that let the gap vary over the Fermi surface, and follow the density of states away from the Fermi level. At a quarter of that temperature, the middle 90% of the states at the Fermi level have gaps of 1.94 to 2.58 meV, a spread of 29% of their mean.", "With an eighth of the points on the mesh for the Fermi surface, λ comes out within 1%, and the transition 0.1 K lower. The full mesh's density of states is within 3% of the converged one. The phonons' own mesh wasn't refined. At q = (0, 0, 0.5) and q = (0.5, 0, 0.5) in the reciprocal axes of the cell that is given, where a distortion would double the primitive cell, the phonons are merely interpolated, so an instability there could be missed.", "The remaining notes are on the crystal's structure and ground state.", "Another structure of this formula, one from the Materials Project in space group Pbcn, lies 16 meV per atom below the crystal."]}, "run_times": {"this_property": ["r²SCAN single point, 2 runs (9 atoms): 6 s (96 k-points) and 10 s (1,100 k-points) on 4 vCPUs (AMD EPYC).", "r²SCAN relaxation (9 atoms, 392 k-points, 4 steps): 6 s on 16 vCPUs (AMD EPYC).", "r²SCAN DFPT electron–phonon coupling with its ground state, Boltzmann resistivity and Eliashberg equations (9 atoms, 324 k-points, 12-point q-mesh, 6,144-point fine k- and q-mesh): 42 min on 60 vCPUs (Intel Xeon).", "Together these used 42 vCPU-hours."]}}